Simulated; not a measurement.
{"formula": "SiC", "crystal": "3C-SiC", "space_group": "F-43m", "property": "how much a point defect lowers the lattice thermal conductivity", "of": {"defect": "Ca on Si's site", "site": "4a (0, 0, 0)", "charge": 1, "unpaired_electrons": 3, "guest's_distance_from_that_site_in_r²SCAN_Å": 0.0, "masses_amu": {"Ca": 40.1, "Si": 28.1}, "1e20_per_cm3_as_percent_of_the_atoms": 0.1}, "series": ["Defects on Si's site in 3C-SiC, at a charge of +1, as scatterers of heat", "Ca on Si's site in 3C-SiC, at each charge, as a scatterer of heat", "Ca on Si's site in different crystals, at a charge of +1, as a scatterer of heat"], "method": {"programs": "VASP 6.6.1 for the forces, phono3py 4.13 for three-phonon scattering and the Boltzmann equation, FourPhonon 1.3 for four-phonon scattering, and our own scripts for the sum over the three lowest branches, isotope scattering (by Tamura's formula), relaxations, force constants and T-matrix", "steps": ["The defect's spin and starting structure were taken from a separate search of ours in VASP, among several structures. By that search's energies in r²SCAN, set against HSE06's band edges, this is its stable charge for Fermi levels from 0 to 0.95 eV above the valence-band top, in a gap of 2.23 eV.", "It was relaxed in r²SCAN in supercells of 64 and 216 sites, and from r²SCAN's structure in HSE06 and in PBEsol in 64, each at that method's own lattice constants, in a uniform background charge, with its spin held. Since one k-point can distort a defect in the small supercell, r²SCAN relaxed it there with 4 symmetric ones, and the force that one alone then leaves was taken out of the other two methods' relaxations. Its distances and stretching constants are given for the large supercell in r²SCAN, and for the small one in the other two. ", "In each of those, force constants were calculated for the guest and its first neighbours, and for any far-moved or spin-bearing atoms and their neighbours, by moves of ±0.02 Å, with symmetry used for equivalent atoms. HSE06 and PBEsol take the change from the small supercell to the large one from r²SCAN. Further out, to about 8 Å, the change in the force constants comes from the defect's strain and the pure crystal's third-order constants.", "Each phonon's rate of scattering is the T-matrix's, which holds to all orders for one defect in an endless crystal (after Mingo and others, 2010). It's averaged over the defect's orientations, multiplied by the concentration, and added to the phonon's other rates. A rate that is given for a frequency is a weighted mean over the phonons within about 12% of it, each scaled to it as the fourth power (or within about 20% and as the square, for the pure crystal's). So near a sharp resonance it can be far from the rate at that very frequency. Mass and bonds interfere, so their separate parts don't add up to the whole. A resonance here is a frequency at which one scattering channel's phase shift rises through an odd multiple of π/2, where that channel scatters as strongly as it can. It may be sharp or very broad, and is counted only if the shift goes on by at least 0.1π before it falls back. The shifts are found with the crystal's spectrum smoothed over about 0.2% of its highest frequency, so a resonance that needs a sharper feature of that spectrum, such as a flat band's edge, isn't counted. In 200 tests on coarser grids of frequencies and wavevectors, 96% gave the same result within 3%. In the others the lowest resonance moved by up to 60%, or was found on only one grid.", "The pure crystal was relaxed in each method, at 0 K and with no thermal expansion. HSE06's was relaxed in r²SCAN with the hybrid's change in the forces and stress added, as found in a supercell of 64 atoms.", "Its harmonic force constants come from moving each atom by ±0.02 Å, in r²SCAN in a supercell of 216 atoms. HSE06's and PBEsol's are those, plus the method's own difference from r²SCAN in 64 atoms. Each supercell has one k-point, away from Γ, and a cutoff of 420 eV. The dipoles' long-range part has VASP's Born charges in PBEsol, and the electronic permittivity in r²SCAN from our DFT code. It's multiplied by 1.02 in HSE06 and 0.92 in PBEsol, as fitted to their distant force constants.", "Its third- and fourth-order constants were fitted to the forces in small, randomly shaken supercells, in r²SCAN and in PBEsol. HSE06 has no fit of its own. It takes r²SCAN's, with the third order multiplied by 1.02, the ratio of the two methods' cubic forces in one shaken supercell.", "The conductivity is the lattice's alone, with three-phonon, four-phonon and natural isotope scattering, and is a mean over directions unless one is named. Relaxation times were summed over a mesh of 29,791 wavevectors, except in the three lowest branches, which our own script summed over 6,000 distinct ones that crowd towards Γ. There the three- and four-phonon rates are interpolated, with the three-phonon ones near Γ calculated on meshes two and four times as fine. For longer waves than were calculated, both are taken to fall as the square of the frequency. What the full solution of the Boltzmann equation adds to the relaxation times' result was taken from a mesh of 9,261 wavevectors, and the tunnelling between branches was added."], "known_error": "This method missed our pass mark against measurements at 300 K. For 11 impurities that give few free carriers, r²SCAN's added thermal resistivity is typically off by a factor of 1.6, either way, where the mark was 1.5. The worst three are off by 2.5 to 3, and the conductivity itself typically by 22%. Of 21 pairs of their samples that differ clearly, 15 are in the right order. A twelfth impurity gave no result. It's much worse for dopants that give free carriers. For five in Si, 3C-SiC and GaN, the measured added resistivity is typically four times r²SCAN's, and can be far more, probably because the carriers' own scattering is left out. So these values aren't those of a crystal with that many free carriers. The change in the force constants is cut off beyond the nearest atoms, in every method alike. Against r²SCAN's own forces for a frozen sound wave, on ten dopants, that put the bonds' part of the scattering off by about 10% in the middle of the acoustic band, and by a typical factor of 1.5 (2.7 at worst) at the lowest frequencies tested, either way. Against published calculations of 12 defects, r²SCAN's added resistivity is within 40% for nine. For three shallow dopants it's about two to four times smaller than theirs, which we haven't explained."}, "results": {"r²SCAN": {"mean_conductivity_at_300_K_without_free_carriers_W_per_m_K": {"pure": 477, "1e17 per cm³": 475, "1e18 per cm³": 458, "1e19 per cm³": 370, "1e20 per cm³": 164, "1e21 per cm³": 38.7}, "defects_per_cm3_that_lower_it_by": {"a tenth": 3.2e+18, "half": 4.5e+19}, "with_1e20_defects_per_cm3": {"fall_at_300_K_percent": 66, "added_thermal_resistivity_at_300_K_m_K_per_kW": 4.0, "conductivity_at_300_K_with_part_of_the_scattering_W_per_m_K": {"the change of mass alone": 399, "the change of the bonds alone": 167}, "other_conductivities_W_per_m_K": {"at 200 K": {"pure": 921, "with_defects": 205}, "at 400 K": {"pure": 317, "with_defects": 138}, "at 600 K": {"pure": 190, "with_defects": 105}, "with boundaries that limit free paths to 20 nm, at 300 K": {"pure": 37.9, "with_defects": 28.9}, "with boundaries that limit free paths to 100 nm, at 300 K": {"pure": 115, "with_defects": 63.0}, "with boundaries that limit free paths to 1000 nm, at 300 K": {"pure": 282, "with_defects": 104}}, "below_which_half_of_the_heat_is_carried_by_relaxation_times_at_300_K": {"frequency_THz": {"pure": 5.7}, "free_path_nm": {"pure": 470}}, "mean_scattering_rates_of_phonons_at_300_K_per_ns": {"2 THz": {"by_their_mass_alone": 0.012}, "3 THz": {"by_their_mass_alone": 0.071, "in_the_pure_crystal": 9.2}, "4 THz": {"by_their_mass_alone": 0.27, "in_the_pure_crystal": 8.1}, "6 THz": {"by_their_mass_alone": 2.3, "in_the_pure_crystal": 25}, "8 THz": {"by_their_mass_alone": 17, "in_the_pure_crystal": 28}, "12 THz": {"by_their_mass_alone": 20}}}, "the_guest's_neighbours": [{"to": "4 C", "distance_Å": 2.26, "stretching_constant_eV_per_Å2": 7.0}], "Si's_neighbours_in_the_pure_crystal": [{"to": "4 C", "distance_Å": 1.89, "stretching_constant_eV_per_Å2": 10.0}], "principal_stiffnesses_against_moving_that_atom_alone_eV_per_Å2": {"Ca": [11.6, 11.6, 11.6], "Si in the pure crystal": [26.3, 26.3, 26.3]}}, "HSE06": {"mean_conductivity_at_300_K_without_free_carriers_W_per_m_K": {"pure": 517, "1e17 per cm³": 514, "1e18 per cm³": 496, "1e19 per cm³": 396, "1e20 per cm³": 170, "1e21 per cm³": 39.1}, "defects_per_cm3_that_lower_it_by": {"a tenth": 3e+18, "half": 4.1e+19}, "with_1e20_defects_per_cm3": {"fall_at_300_K_percent": 67, "added_thermal_resistivity_at_300_K_m_K_per_kW": 3.9, "conductivity_at_300_K_with_part_of_the_scattering_W_per_m_K": {"the change of mass alone": 429, "the change of the bonds alone": 172}, "other_conductivities_W_per_m_K": {"at 200 K": {"pure": 986, "with_defects": 209}, "at 400 K": {"pure": 344, "with_defects": 144}, "at 600 K": {"pure": 207, "with_defects": 111}, "with boundaries that limit free paths to 20 nm, at 300 K": {"pure": 39.1, "with_defects": 29.8}, "with boundaries that limit free paths to 100 nm, at 300 K": {"pure": 121, "with_defects": 65.7}, "with boundaries that limit free paths to 1000 nm, at 300 K": {"pure": 305, "with_defects": 110}}, "below_which_half_of_the_heat_is_carried_by_relaxation_times_at_300_K": {"frequency_THz": {"pure": 5.8}, "free_path_nm": {"pure": 510}}, "mean_scattering_rates_of_phonons_at_300_K_per_ns": {"2 THz": {"by_their_mass_alone": 0.013}, "3 THz": {"by_their_mass_alone": 0.071, "in_the_pure_crystal": 8.5}, "4 THz": {"by_their_mass_alone": 0.27, "in_the_pure_crystal": 7.4}, "6 THz": {"by_their_mass_alone": 2.3, "in_the_pure_crystal": 22}, "8 THz": {"by_their_mass_alone": 17, "in_the_pure_crystal": 28}, "12 THz": {"by_their_mass_alone": 20, "in_the_pure_crystal": 91}}}, "the_guest's_neighbours": [{"to": "4 C", "distance_Å": 2.24, "stretching_constant_eV_per_Å2": 7.5}], "Si's_neighbours_in_the_pure_crystal": [{"to": "4 C", "distance_Å": 1.88, "stretching_constant_eV_per_Å2": 10.5}], "principal_stiffnesses_against_moving_that_atom_alone_eV_per_Å2": {"Ca": [11.4, 11.4, 11.4], "Si in the pure crystal": [27.0, 27.0, 27.0]}}, "PBEsol": {"mean_conductivity_at_300_K_without_free_carriers_W_per_m_K": {"pure": 463, "1e17 per cm³": 458, "1e18 per cm³": 432, "1e19 per cm³": 341, "1e20 per cm³": 166, "1e21 per cm³": 44.1}, "defects_per_cm3_that_lower_it_by": {"a tenth": 1.8e+18, "half": 4.4e+19}, "with_1e20_defects_per_cm3": {"fall_at_300_K_percent": 64, "added_thermal_resistivity_at_300_K_m_K_per_kW": 3.9, "conductivity_at_300_K_with_part_of_the_scattering_W_per_m_K": {"the change of mass alone": 388, "the change of the bonds alone": 168}, "other_conductivities_W_per_m_K": {"at 200 K": {"pure": 892, "with_defects": 217}, "at 400 K": {"pure": 306, "with_defects": 135}, "at 600 K": {"pure": 182, "with_defects": 99.8}, "with boundaries that limit free paths to 20 nm, at 300 K": {"pure": 37.5, "with_defects": 28.6}, "with boundaries that limit free paths to 100 nm, at 300 K": {"pure": 113, "with_defects": 61.3}, "with boundaries that limit free paths to 1000 nm, at 300 K": {"pure": 279, "with_defects": 98.4}}, "below_which_half_of_the_heat_is_carried_by_relaxation_times_at_300_K": {"frequency_THz": {"pure": 5.5}, "free_path_nm": {"pure": 510}}, "mean_scattering_rates_of_phonons_at_300_K_per_ns": {"2 THz": {"by_their_mass_alone": 0.014, "in_the_pure_crystal": 2.6}, "3 THz": {"by_their_mass_alone": 0.084, "in_the_pure_crystal": 8.7}, "4 THz": {"by_their_mass_alone": 0.32, "in_the_pure_crystal": 7.2}, "6 THz": {"by_their_mass_alone": 3.0, "in_the_pure_crystal": 25}, "8 THz": {"by_their_mass_alone": 19, "in_the_pure_crystal": 32}}}, "lowest_resonance": {"frequency_THz": 3.9}, "the_guest's_neighbours": [{"to": "4 C", "distance_Å": 2.25, "stretching_constant_eV_per_Å2": 7.1}], "Si's_neighbours_in_the_pure_crystal": [{"to": "4 C", "distance_Å": 1.89, "stretching_constant_eV_per_Å2": 10.1}], "principal_stiffnesses_against_moving_that_atom_alone_eV_per_Å2": {"Ca": [11.0, 11.0, 11.0], "Si in the pure crystal": [25.2, 25.2, 25.2]}}}, "structure": {"host": {"cell_in_Å": {"r²SCAN": {"a": 4.354}, "HSE06": {"a": 4.344}, "PBEsol": {"a": 4.358}}, "sites_in_r²SCAN": [["Si", "4a", 0.0, 0.0, 0.0], ["C", "4c", 0.25, 0.25, 0.25]], "starting_structure": "a measured one from the Crystallography Open Database"}, "the_guest's_place_in_r²SCAN_as_fractions_of_the_cell": [0.0, 0.0, 0.0], "nearby_atoms_in_r²SCAN_in_Å_from_the_guest_with_x_along_a_and_y_in_the_plane_of_a_and_b": [["Ca", 0.0, 0.0, 0.0], ["C", 1.3, 1.3, 1.3], ["C", -1.3, -1.3, 1.3], ["C", -1.3, 1.3, -1.3], ["C", 1.3, -1.3, -1.3], ["Si", 2.23, 2.23, 0.0], ["Si", -2.23, -2.23, 0.0], ["Si", -2.23, 0.0, -2.23], ["Si", 0.0, 2.23, -2.23], ["Si", 2.23, 0.0, 2.23], ["Si", 0.0, -2.23, 2.23], ["Si", 2.23, -2.23, 0.0], ["Si", 0.0, -2.23, -2.23], ["Si", 2.23, 0.0, -2.23], ["Si", -2.23, 2.23, 0.0], ["Si", -2.23, 0.0, 2.23], ["Si", 0.0, 2.23, 2.23]]}, "notes": {"on all the methods": ["These values are for this defect alone, spread at random, with no clusters or precipitates. The higher concentrations may be far more than the crystal can dissolve.", "A charged defect comes with free carriers or with other defects that balance its charge, and their own scattering is left out, as is any heat that carriers conduct. For a shallow dopant, the free carriers can scatter more than the dopant does.", "The charge's pull on the ions is included only within the supercell. In 16 tests in r²SCAN, carrying it on to 11 Å by Coulomb's law typically raised the added resistivity by about 10% (from −4 to +21%), so it's probably a little low here, unless other charges screen that pull. The rates at the lowest frequencies typically rose by half, and at most nearly threefold, while some others fell. In 56 more tests it moved the lowest resonance by over 10% in about a tenth, and at most by a factor of two.", "Scattering by the defect's spin, or by its hopping between equivalent distortions, is left out.", "Spin–orbit coupling is left out.", "In r²SCAN, the added resistivity at 1e20 per cm³ changes by 7.2% without the finest mesh of wavevectors, by relaxation times.", "In the small supercell, one k-point leaves a force of up to 0.40 eV/Å in r²SCAN on the structure that was relaxed with several. So the defect feels its periodic images strongly there, and the other methods' differences from r²SCAN are less sure.", "The pure crystal's own force constants and scattering rates were calculated once beforehand, in 93 core-hours, which the runs below leave out.", "VASP prints its BRMIX warning once in a charged cell's first, rough run, since that starts from neutral atoms' density. That one is harmless."], "on r²SCAN": ["Left free, it lost some of the symmetry of r²SCAN's structure in the small supercell, but gained only 7 meV by that. The single k-point lacks that symmetry too and is the likely cause, so it was relaxed again with the symmetry held, and that is the structure used."], "on HSE06": ["Left free, it lost some of the symmetry of r²SCAN's structure in the small supercell, but gained under 1 meV by that. The single k-point lacks that symmetry too and is the likely cause, so it was relaxed again with the symmetry held, and that is the structure used."], "on PBEsol": ["Left free, it lost some of the symmetry of r²SCAN's structure in the small supercell, but gained only 1 meV by that. The single k-point lacks that symmetry too and is the likely cause, so it was relaxed again with the symmetry held, and that is the structure used."]}, "run_times": ["r²SCAN relaxation in VASP, 5 runs (64 to 216 atoms): 435 to 1,652 s each on 32 vCPUs (AMD EPYC, Intel Xeon).", "r²SCAN relaxation in VASP (64 atoms): 99 s on 16 vCPUs (AMD EPYC).", "r²SCAN force constants in VASP (64 atoms): 893 s on 16 vCPUs (AMD EPYC).", "the change in the force constants, and the supercell's stability, 8 runs: 1 to 2 s each on 4 vCPUs (AMD EPYC, Intel Xeon).", "r²SCAN force constants in VASP, 3 runs (216 atoms): 2,773 to 4,170 s each on 32 vCPUs (AMD EPYC).", "the change in the force constants, matched between the supercells, 3 runs: 1 to 2 s each on 4 vCPUs (Intel Xeon).", "the T-matrix, and the Boltzmann equation in phono3py, 3 runs: 403 to 591 s each on 16 vCPUs (AMD EPYC, Intel Xeon).", "the scattering's phase shifts, for any resonances, 3 runs: 88 to 101 s each on 16 vCPUs (AMD EPYC).", "HSE06 relaxation in VASP, 2 runs (64 atoms): 389 to 541 s each on 16 vCPUs (AMD EPYC).", "HSE06 single point, with the orbitals' phases, in VASP (64 atoms): 118 s on 16 vCPUs (Intel Xeon).", "HSE06 force constants in VASP (64 atoms): 1,728 s on 16 vCPUs (AMD EPYC).", "PBEsol relaxation in VASP, 2 runs (64 atoms): 77 to 154 s each on 16 vCPUs (AMD EPYC, Intel Xeon).", "PBEsol force constants in VASP (64 atoms): 320 s on 16 vCPUs (Intel Xeon)."]}